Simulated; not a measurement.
{"formula": "BaHgMnBr4", "space_group": "P2_1/m", "property": "relaxed structure and formation energy", "method": {"name": "r²SCAN+U+rVV10 (U = 1.7 eV on Mn)", "program": "our DFT code", "known_error": "On oxides and halides with a U in our tests, it missed measured formation enthalpies by 0.03 eV per atom and volumes by 2% on average. Its competing phases and elements may have used any of our builds. Put on one zero, their energies agreed within 0.13 meV per atom in nine of ten, but about one magnetic run in fifty ended in another state."}, "notes": ["The values with spin–orbit coupling rest on a further run, with no atom moved and the spins started along c. All the others leave it out. In our tests on six compounds, our DFT code and VASP differed by 0.01 eV per atom on average in the coupling's effect on the formation energy.", "The hull is built from a list of measured and predicted phases of these elements, in the same method. Most of those were relaxed by a learned potential and then loosely by DFT, which in a few left the potential's cell as it was.", "The energies of the metals with a U, and of O₂, F₂ and Cl₂, each have a shift that is fitted to measured formation enthalpies.", "A label such as Br1 counts that element's sites, in the structure's order.", "The formation energy is relative to bcc Ba, solid Hg, Mn's fitted energy and solid Br₂.", "Our list of phases has no other structure of this formula, so none was compared.", "Its gap is called direct or indirect in the zone of the magnetic cell, which is twice as large as the crystal's primitive cell and folds its bands.", "In our tests on five chlorides and bromides, the gap in r²SCAN with a U was up to 1.5 eV too narrow.", "r²SCAN+U+rVV10 can choose the wrong magnetic order, or give one to a crystal that really has none."], "caution": "Some of these results are doubtful; see the notes after them.", "values": {"formation_energy_eV_per_atom": -1.506, "energy_above_hull_meV_per_atom": 129, "band_gap_eV": 3.4, "gap_is_direct": false, "least_direct_gap_eV": 3.46, "density_g_per_cm3": 4.96, "volume_Å3_per_atom": 34.08, "magnetic_order": "antiferromagnetic", "kind_of_order_is_decided_in_this_method": true, "net_moment_μB_per_formula_unit": 0.0, "formation_energy_with_spin_orbit_eV_per_atom": -1.492, "band_gap_with_spin_orbit_eV": 3.34, "dimensions_of_bonding": 2, "is_polar": false, "nearest_neighbours_Å": {"Mn–Br": 2.47, "Hg–Mn": 2.99, "Ba–Br": 3.2}, "neighbours": {"Ba": "8 Br (6 at 3.20 to 3.27 and 2 at 3.83 Å) [1 more Br at 4.23 Å]", "Hg": "1 Mn at 2.99 Å", "Mn": "4 Br (1 at 2.47, 2 at 2.53 and 1 at 2.68 Å) and 1 Hg at 2.99 Å [MnBr₄, with angles of 94, 98, 99 and 129°]", "Br1": "1 Mn at 2.47 Å and 1 Ba at 3.20 Å", "Br2": "1 Mn at 2.68 Å and 3 Ba (1 at 3.23 and 2 at 3.83 Å)", "Br3": "1 Mn at 2.53 Å and 2 Ba at 3.27 Å"}, "lowest_mixture_of_other_formulas": [{"formula": "BaBr2", "space_group": "Pnma", "share_of_atoms": 0.429, "formation_energy_eV_per_atom": -2.556, "structure_is_from": "the Materials Project"}, {"formula": "MnBr2", "space_group": "P-3m1", "share_of_atoms": 0.429, "formation_energy_eV_per_atom": -1.26}, {"formula": "Hg", "share_of_atoms": 0.143}], "energy_above_that_mixture_meV_per_atom": 129}, "structure": {"cell": {"a": 7.348, "b": 7.393, "c": 9.195, "beta": 107.22}, "sites": [["Ba", "2e", 0.2032, 0.25, 0.461], ["Hg", "2e", 0.63, 0.25, 0.9108], ["Mn", "2e", 0.6302, 0.25, 0.2365], ["Br", "2e", 0.2793, 0.25, 0.136], ["Br", "2e", 0.6611, 0.25, 0.5343], ["Br", "4f", 0.139, 0.01, 0.7403]], "relaxed_in": "r²SCAN+U+rVV10 (U = 1.7 eV on Mn)", "before_relaxation": {"source": "a calculated one from the Alexandria database", "space_group": "P2_1/m", "cell": {"a": 7.737, "b": 7.641, "c": 10.394, "beta": 108.71}, "sites": [["Ba", "2e", 0.1951, 0.25, 0.4466], ["Hg", "2e", 0.6308, 0.25, 0.9612], ["Mn", "2e", 0.6312, 0.25, 0.299], ["Br", "2e", 0.3032, 0.25, 0.1724], ["Br", "2e", 0.6435, 0.25, 0.5497], ["Br", "4f", 0.1613, 0.0051, 0.7016]]}}, "notes_on_the_results": {"notes": ["DFT reaches this structure both by itself and after a learned potential has taken the relaxation's first steps. No distortion of lower symmetry was looked for, except any that an order of spins or orbitals brings, so the crystal may be unstable against one.", "The crystal's relaxation moved far from the starting structure.", "Through its 8 Br, Ba shares edges with 4 Ba and 4 Mn, and corners with 2 Ba. Through its 4 Br, Mn shares edges with 4 Ba. That count leaves out Hg.", "The strongest bonds, judged by their lengths, form layers, and the shortest contact between those is Hg–Br at 3.54 Å.", "Occupations of the d shells' natural orbitals, out of 1 for each spin, with U = 1.7 eV on Mn: Mn, majority 1.00 × 3, 0.99 × 2 and minority 0.11, 0.09, 0.06, 0.03, 0.02."]}, "run_times": {"relaxation_and_ground_state": ["The learned potential PET-OMat, first guess at the structure, which DFT may not use (14 atoms): 14 s on 4 vCPUs (AMD EPYC).", "Our DFT code, r²SCAN+U+rVV10 single point, 7 runs (14 atoms, spin-polarised): from 17 s (18 k-points, light settings) to 49 s (18 k-points) on 4 vCPUs (Intel Xeon), summing to 3.5 min.", "Our DFT code, r²SCAN+U+rVV10 single point, 16 runs (spin-polarised): from 8 s (28 atoms, 9 k-points, light settings) to 19 s (28 atoms, 18 k-points, light settings) on 16 vCPUs (Intel Xeon), summing to 3.4 min.", "Our DFT code, r²SCAN+U+rVV10 relaxation, 8 runs (spin-polarised): from 8 s (14 atoms, 18 k-points, 2 steps) to 64 s (28 atoms, 48 k-points, 3 steps) on 16 vCPUs (Intel Xeon), summing to 4.1 min.", "Our DFT code, r²SCAN+U+rVV10 single point with band energies, 4 runs (28 atoms, spin-polarised): from 31 s (9 k-points, bands at 15 k-points) to 3.8 min (48 k-points, bands at 102 k-points) on 16 vCPUs (Intel Xeon), summing to 8.2 min.", "Our DFT code, r²SCAN+U+rVV10+SOC single point with band energies (28 atoms, 9 k-points, bands at 15 k-points): 2.0 min on 16 vCPUs (Intel Xeon).", "Together these used 5.0 vCPU-hours."]}}